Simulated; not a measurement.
{"formula": "YZr2Zn6", "space_group": "P6/mmm", "property": "plasma frequency and Fermi velocity", "method": {"name": "r²SCAN", "program": "The DFT code and BoltzTraP2 26.3.1", "known_error": "In our tests on 28 metals, its plasma frequencies missed the measured ones by 13% in the median and were mostly too high, most of all in the magnets Fe and FeSn, at 1.7 and 2.6 times the measured."}, "notes": ["BoltzTraP2 interpolated the bands from 132 irreducible k-points. The sums over the Fermi surface are at 300 K, without spin–orbit coupling. The plasma frequency is Drude's, unscreened. All electrons are taken to have one mean free path λ, which isn't calculated. Correlations that make electrons heavier are left out."], "values": {"plasma_frequency_eV": 4.05, "rms_fermi_velocity_1e5_m_per_s": 4.96, "resistivity_times_mean_free_path_1e-16_ohm_m2": 15.2, "lowest_plasma_frequency_eV": 3.59, "highest_plasma_frequency_eV": 4.83, "resistivity_times_mean_free_path_along_best_axis_1e-16_ohm_m2": 10.6, "resistivity_times_mean_free_path_along_worst_axis_1e-16_ohm_m2": 19.5}, "structure": {"cell": {"a": 7.497, "c": 3.3}, "sites": [["Y", "1a", 0, 0, 0], ["Zr", "2c", "1/3", "2/3", 0], ["Zn", "6k", 0.338, 0, 0.5]], "relaxed_in": "r²SCAN", "starting_structure": "a calculated one from the Alexandria database"}, "ground_state": {"method": "r²SCAN", "program": "dft", "energy_above_hull_meV_per_atom": 39, "magnetic_order": "none"}, "notes_on_the_results": {"notes": ["The plasma frequency is 3.59 eV in the ab plane and 4.83 along c, with a root mean square of 4.05. On their own k-mesh, these sums have 0.46 states per eV and atom at the Fermi level.", "The resistivity times λ is 19.5 × 10⁻¹⁶ Ω m² in the ab plane and 10.6 along c, with a harmonic mean of 15.2."]}, "run_times": {"this_property": ["r²SCAN single point with band energies, 2 runs (9 atoms, 324 k-points): 16 s (bands at 64 k-points) and 21 s (bands at 132 k-points) on 4 vCPUs (AMD EPYC).", "r²SCAN single point with band energies (9 atoms, 324 k-points, bands at 320 k-points): 13 s on 16 vCPUs (AMD EPYC).", "BoltzTraP2, band interpolation and Boltzmann transport, 2 runs (9 atoms, 7 bands): 5 s (64 irreducible k-points) and 5 s (132 irreducible k-points) on 4 vCPUs (AMD EPYC).", "Together these used 6.6 vCPU-minutes."]}}